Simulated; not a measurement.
{"formula": "CdV2O6", "space_group": "C2/m", "property": "quasiparticle band gap", "method": {"name": "G₀W₀ from r²SCAN with the DFT code's correction for the incomplete basis, without phonons or spin–orbit coupling, but for the values that name the coupling", "program": "The DFT code, with the basis correction from", "known_error": "In our tests on 28 compounds of Ti, V or Cr, G₀W₀ from r²SCAN with the basis correction and the self-energy's diagonal alone missed 9 measured band gaps by 0.3 eV on average (by 6% in the median) and by 0.9 at worst, and was too wide in 7 and too narrow in 2. It lay from 0.27 eV below to 2.61 eV above the 19 measured optical gaps, which excitons can lower, and differed from them by 32% in the median. Spin–orbit coupling was included in 24 of those tests."}, "notes": ["For the gap with spin–orbit coupling, each band edge is moved as the coupling moves it in r²SCAN.", "Excitons absorb light below this gap: by some tens of meV in a covalent semiconductor, by up to several tenths of an eV in an oxide, and by 1 to 4 eV where molecular ions or separate groups, such as NO₂⁻ or VO₄³⁻, hold them.", "Coordinates of k are in the reciprocal axes of the conventional cell."], "values": {"band_gap_eV": 3.68, "gap_type": "indirect, but nearly direct", "valence_top_at": "zone-boundary point k = (0.5, 0.5, −0.5)", "conduction_bottom_at": "near k = (0.51, 0.36, −0.54)", "least_direct_gap_eV": 3.73, "least_direct_gap_at": "near k = (0.52, 0.38, −0.52)", "numerical_error_eV": 0.25, "quasiparticle_weight_at_valence_top": 0.73, "quasiparticle_weight_at_conduction_bottom": 0.72, "gap_between_the_same_states_in_r²SCAN_eV": 2.57, "gap_between_the_same_states_with_bare_exchange_eV": 14.4, "band_gap_with_spin_orbit_eV": 3.68, "least_direct_gap_with_spin_orbit_eV": 3.73}, "structure": {"cell": {"a": 9.403, "b": 3.538, "c": 6.979, "beta": 112.48}, "sites": [["Cd", "2a", 0, 0, 0], ["V", "4i", 0.1863, 0, 0.6398], ["O", "4i", 0.0298, 0, 0.6976], ["O", "4i", 0.3051, 0, 0.4361], ["O", "4i", 0.3338, 0, 0.8706]], "relaxed_in": "r²SCAN", "starting_structure": "a measured one from the Crystallography Open Database"}, "ground_state": {"method": "r²SCAN", "program": "dft", "energy_above_hull_meV_per_atom": 0, "band_gap_eV": 2.57, "magnetic_order": "none"}, "notes_on_the_results": {"notes": ["At their nearest, the two edges' k-points lie 0.26 Å⁻¹ apart.", "On 72 k-points, with the screening and the empty bands cut off at 100 eV, G₀W₀'s gap is an unconverged 3.91 eV between the final edge states. Extrapolating the mesh, from 24 and 72 points, changes that by −0.01 eV. The DFT code's own correction for the incomplete basis, taken from two further runs on that finer mesh, one without it and one with it and with the program's own choice of bands and screening cutoff, changes it by −0.22 eV. An edge lies between the mesh's points, where the correction is interpolated. The numerical error is about ±0.25 eV, mostly from the basis. The basis's share of that error isn't measured for this crystal, but is taken as 40% of the correction, and at least 0.25 eV.", "The compact d levels of Cd and V converge very slowly with the basis in GW, so where they form a band edge, the gap rests on the DFT code's correction for that basis, and may be off by a few tenths of an eV. Its accuracy isn't established for Cd and V, where the error may be larger.", "Spin–orbit coupling changes r²SCAN's gap by under 0.02 eV.", "As is usual, this G₀W₀ takes only the self-energy's diagonal, and linearises the quasiparticle equation. The weights Z are from the runs without the basis correction.", "The DFT code gives the quasiparticle levels and their correction for the basis, and our own scripts extrapolate them in k-points and interpolate them onto a denser mesh of k-points."]}, "run_times": {"this_property": ["G₀W₀@r²SCAN quasiparticle energies with their ground state (9 atoms, 24 k-points, 285 bands, 100 eV screening cutoff): 16 s on 4 vCPUs (AMD EPYC).", "G₀W₀@r²SCAN quasiparticle energies with their ground state (9 atoms, 72 k-points, 285 bands, 100 eV screening cutoff): 14 s on 16 vCPUs (AMD EPYC).", "r²SCAN single point with band energies, 2 runs (9 atoms, 100 k-points): 4 s (bands at 23 k-points) and 6 s (bands at 2 k-points) on 4 vCPUs (AMD EPYC).", "G₀W₀@r²SCAN quasiparticle energies without the basis correction, with their ground state (9 atoms, 72 k-points, 285 bands, 100 eV screening cutoff): 4.2 min on 4 vCPUs (Intel Xeon).", "G₀W₀@r²SCAN quasiparticle energies with the basis correction, with their ground state (9 atoms, 72 k-points, 216 bands, 100 eV screening cutoff): 4.2 min on 4 vCPUs (Intel Xeon).", "r²SCAN+SOC single point with band energies (9 atoms, 100 k-points, with a search for the band edges over many further k-points): 7 s on 16 vCPUs (AMD EPYC).", "Together these used 41 vCPU-minutes."]}}